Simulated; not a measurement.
{"fragment": "RuCl4", "formula": "RuCl4", "covered_by": "Cl*, 6 in the cell, or 5.9 a nm²", "face": "Ru(0001)", "about": "Part of a network of reactions for the thermal atomic layer deposition of Ru on itself. The slab was cut from the crystal at rev-vdW-DF2's lattice (a = 2.711, c = 4.276 Å), and is 6.4 Å thick, with its lowest 50% of atoms held. In rev-vdW-DF2's tests of this slab with Cl, CO and an adatom, a finer k-mesh than the energies' moved an energy of adsorption by up to 0.01 eV (0.5%), a wider cell (where the site was the same) by 0.01 eV (0.6%), and more held layers by 0.07 eV (3.3%), where the percentages are of those energies' mean size.", "method": "Plane-wave PAW DFT in our DFT code. rev-vdW-DF2 made the structures and vibrations, from starts that learned potentials proposed, and r²SCAN+rVV10, optB88-vdW and RPBE are single points on those structures. optB88-vdW is close kin to rev-vdW-DF2, so their agreement shows little. RPBE has no dispersion, so it binds large fragments too weakly, to the slab and to each other. A star marks what is adsorbed. Energies are electronic, with no zero-point energy unless they say so. PET-MAD ran with D3 dispersion. The slab is Ru64, with its lowest 32 atoms held, in a cell of 1.02 nm² by 22.5 Å, with a dipole correction. Its k-mesh is 2×2 shifted for structures and 3×3 shifted for energies, which are extrapolated from a Gaussian smearing of 0.2 eV. Each energy had a search for lower electronic states. rev-vdW-DF2's also tested for a magnet, and the other methods have spin only where it found one. In a bond or a structure the slab's atoms are marked (s) and the layer's (l), and z is from the slab's highest atom under the layer alone. Atoms count as bonded within 1.22 times the sum of their covalent radii plus 0.1 Å, and hollows of different stacking aren't told apart. Wavenumbers are with the slab held still, so by the reduced mass the stretch of a bond to one of its atoms is too low, by up to about half where that atom is much the lighter. The layer is held still too, so the stretch of a heavy atom's bond to one of its light atoms can be several times too low. The layer's copies are spectators, and whatever the equation names is added to them. Every structure has that same count, which stay whole on the slab but are arranged anew, and its energy is taken against the layer alone, as its own search arranged it, which needn't be the lowest way. What is added can squeeze the spectators into the rest of a small cell, which can cost more than on a wide face at this coverage. Only a metal atom that is added, bare or in a complex, may bond to spectators, and not if one of its ligands is their like. Any other bond to one counts as another species, and so as another step. Whether such a layer would form, or last at a process's temperature, isn't tested here.", "the_layer_alone_in_rev-vdW-DF2": {"copies_by_their_bonds": {"Cl to 3 Ru": 4, "Cl to 2 Ru": 2}}, "known_errors": ["Against 9 binding energies of H, O and small molecules on Ru, Rh and Ir, derived from measurements, the mean absolute error was 0.33 eV (29% of the mean size) in rev-vdW-DF2, 0.49 (43%) in r²SCAN+rVV10, 0.33 (29%) in optB88-vdW and 0.29 (25%) in RPBE. In rev-vdW-DF2, all of them were too strong. RPBE's error is mostly that of NH₃ and two alkanes, which it binds too weakly or not at all. In rev-vdW-DF2, 7 differences between them of over 0.2 eV (0.61 on average) were 25% off, and 100% had the right sign. So rev-vdW-DF2 missed our pass mark (0.2 eV and 25%, with differences under 50% off and 85% right in sign). Trends between faces are barely tested. No measured case had a halogen, a precursor or a large ligand, or was on Mo or a compound.", "In all 26 whole reactions that were checked against tabulated enthalpies (of metal halides, carbonyls and RuO₄), all four methods put the way from the gaseous precursor to the film too far uphill, by a mean 1.6 to 1.9 eV a molecule (47% to 57% of the mean size). Their spread doesn't show this error, and how it's shared among the steps is unknown.", "That check is of clean faces. Among spectators only two values were checked, water's binding among O on Ru and CO's barrier to burning among O on Rh (with 0.44 of a layer, against the measured 0.5), and the mean absolute error was 0.18 eV (20% of the mean size) in rev-vdW-DF2, 0.33 (37%) in r²SCAN+rVV10, 0.18 (21%) in optB88-vdW and 0.27 (30%) in RPBE. These are too few for a pass.", "A lower arrangement may exist. A fragment that is no step's reactant has seldom had such a start.", "Of 161 random states and tops on covered faces, a search twice as long from another seed found one lower by over 0.1 eV for 29 (18%), by 1.12 eV at most, and only a higher one for 25. It found one for 1 of the 2 that had none.", "In 14 random cases with no spin in the narrower cells, VASP's r²SCAN+rVV10 gave the saddles' heights over their two ends within 0.008 eV of this program's on average (1.0% of their mean size), and 0.04 eV at worst."], "search": "The learned potential PET-MAD relaxed 56 starts, and then 32 changes to the lowest. The starts brought the free molecule down onto the layer or into a hole in it, or took its poses from the clean face, so a lower form may lie behind a barrier. Some were set aside, as it bonded to a spectator (18 starts). Another learned potential relaxed the lowest again. DFT relaxed 5 of the proposed structures.", "reaction": "RuCl4(g) → RuCl4*", "its_energy_eV": {"covered": {"rev-vdW-DF2": -2.92, "r²SCAN+rVV10": -3.09, "optB88-vdW": -2.98, "RPBE": -0.4, "range": "2.69 eV, 115% of their mean size (0.17 eV without RPBE)", "signs": "agree"}, "clean": {"rev-vdW-DF2": -6.16, "r²SCAN+rVV10": -6.74, "optB88-vdW": -6.04, "RPBE": -3.91}}, "rise_from_the_clean_face_eV": {"rev-vdW-DF2": 3.24, "r²SCAN+rVV10": 3.64, "optB88-vdW": 3.06, "RPBE": 3.51, "range": "0.58 eV, 17% of their mean size (0.58 eV without RPBE)", "signs": "agree"}, "in_rev-vdW-DF2": {"bonded": "Ru to 1 Ru; Cl to 1 Ru (×3)", "bonded_on_the_clean_face": "Ru to 3 Ru; Cl to 1 Ru (×2); Cl to 2 Ru (×2)", "bonds_to_the_slab_Å": {"Ru1–Ru(s)": [2.32], "Cl2–Ru(s)": [2.41], "Cl3–Ru(s)": [2.38], "Cl4–Ru(s)": [2.41]}, "own_bonds_Å": {"Ru1–Cl2": 2.39, "Ru1–Cl3": 2.36, "Ru1–Cl4": 2.35, "Ru1–Cl5": 2.25}, "bader_charge_e": -0.73, "bader_charges_e": {"Ru1": 0.8, "Cl2": -0.39, "Cl3": -0.37, "Cl4": -0.4, "Cl5": -0.38}, "work_function_eV": {"the_layer_alone": 5.26, "with_it": 5.91}, "wavenumbers_cm-1": "55 71 88 93 137 149 171 178 209 239 247 278 281 303 368", "to_the_nearest_spectators_Å": ["Cl2–Cl(l) 3.04", "Cl3–Cl(l) 3.05", "Cl5–Cl(l) 3.14"], "structure_Å": "Ru1 0.00 0.00 2.38; Cl2 -1.30 2.01 2.36; Cl3 0.85 -2.20 2.37; Cl4 2.24 0.71 2.34; Cl5 -1.45 -0.62 3.98; Ru(s) -0.39 0.02 0.09; Ru(s) -1.66 2.36 0.01; Ru(s) 1.02 -2.30 0.00; Ru(s) 2.38 0.09 0.01; Cl(l) 0.98 3.97 1.90; Cl(l) 2.38 -4.84 2.31; Cl(l) -2.84 -2.60 2.00"}, "notes": ["Each method takes the free molecule at its own lowest spin, with 0 unpaired electrons in rev-vdW-DF2, but 4 in r²SCAN+rVV10. On the surface they all began from rev-vdW-DF2's spin, so one that favours another may bind it too weakly, by up to several tenths of an eV."], "doubts": ["Some of these results are doubtful; see the notes after them."], "notes_on_the_results": {"doubts": ["In rev-vdW-DF2 1 of 5 starts of RuCl4* didn't stay as they were. The lowest of those bonded to a spectator, or changed or pushed off one, 0.46 eV below the given state, which may be short-lived.", "On PET-MAD 47 of 112 starts of RuCl4* on the clean face broke up, so it may split as it lands. Its state is only the lowest that stayed whole."]}, "run_times": ["a search for a fragment's layers with the learned potential PET-MAD (77 atoms): 969 s on 16 vCPUs (AMD EPYC).", "anneals by molecular dynamics, and relaxations with a learned potential, and not DFT (70 atoms): 92 s on one shared H100.", "relaxations with a learned potential, and not DFT, 2 runs (70 to 75 atoms): 1 to 2 s each on one shared H100.", "rev-vdW-DF2 relaxation of a slab in our DFT code, 9 runs (70 to 75 atoms): 33 to 343 s each on 16 vCPUs (AMD EPYC, Intel Xeon).", "rev-vdW-DF2 single point on a slab in our DFT code, with a search for lower electronic states, 6 runs (70 to 75 atoms): 27 to 673 s each on 16 vCPUs (AMD EPYC, Intel Xeon).", "a search for a fragment's poses with the learned potential PET-MAD (69 atoms): 851 s on 16 vCPUs (AMD EPYC).", "a search for a fragment's poses among spectators with the learned potential PET-MAD (75 atoms): 582 s on 16 vCPUs (Intel Xeon).", "r²SCAN+rVV10 single point on a slab in our DFT code, with a search for lower electronic states, 4 runs (70 to 75 atoms): 141 to 509 s each on 16 vCPUs (AMD EPYC, Intel Xeon).", "optB88-vdW single point on a slab in our DFT code, with a search for lower electronic states, 4 runs (70 to 75 atoms): 41 to 87 s each on 16 vCPUs (AMD EPYC).", "RPBE single point on a slab in our DFT code, with a search for lower electronic states, 4 runs (70 to 75 atoms): 26 to 62 s each on 16 vCPUs (AMD EPYC, Intel Xeon).", "rev-vdW-DF2 force constants of an adsorbate by finite differences in our DFT code (75 atoms): 367 s on 16 vCPUs (AMD EPYC).", "rev-vdW-DF2 relaxation with a molecule's height held in our DFT code, with the learned potential PET-MAD choosing the steps (75 atoms): 300 s on 16 vCPUs (AMD EPYC)."]}